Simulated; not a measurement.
{"formula": "YVGe", "space_group": "P4/nmm", "property": "a calculation that gave no result", "of": {"calculation": "magnetocrystalline anisotropy", "settings": {"functional": "r2SCAN", "self-consistent": false}}, "method": {"name": "magnetocrystalline anisotropy, for the crystal as relaxed in r²SCAN", "program": "dft"}, "notes": ["The remaining notes are on the crystal's structure and ground state.", "r²SCAN can give a metal moments that are too large, or that the real one lacks, and can choose the wrong order."], "structure": {"origin_choice": 2, "cell": {"a": 3.885, "c": 7.727}, "sites": [["Y", "2c", 0.25, 0.25, 0.3476], ["V", "2a", 0.75, 0.25, 0], ["Ge", "2c", 0.25, 0.25, 0.7765]], "relaxed_in": "r²SCAN", "starting_structure": "a calculated one from the Alexandria database"}, "ground_state": {"method": "r²SCAN", "program": "dft", "energy_above_hull_meV_per_atom": 69, "magnetic_order": "ferromagnetic"}, "notes_on_the_results": {"notes": ["The anisotropy is not settled, since the spins' response to spin–orbit coupling could not be solved."]}, "run_times": {"this_calculation": ["r²SCAN single point with force-theorem magnetic anisotropy, stopped by an error (6 atoms, 432 k-points, spin-polarised): 13 s on 16 vCPUs (AMD EPYC)."]}}